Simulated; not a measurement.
{"formula": "Ba2Bi2O2Se3", "space_group": "C2/m", "property": "lattice thermal conductivity", "of": {"temperature_K": 300}, "method": {"name": "the phonons' Boltzmann equation with three-phonon, four-phonon and isotope scattering, and wave-like tunnelling between branches, on forces from r²SCAN+rVV10", "program": "The DFT code, phono3py 4.13 and FourPhonon 1.3, with our own scripts for the force constants", "known_error": "In our test of r²SCAN near 300 K on 44 crystals that are bonded in three dimensions, it lay typically 13% above single crystals' measured values and 50% above polycrystals', and one in ten was off by a factor of 2."}, "notes": ["The conductivity is a mean over directions, for the perfect lattice as it is at 0 K, whether or not that survives to this temperature.", "The force constants were fitted to the forces in 158 randomly displaced supercells, with Born charges found by perturbation theory with r²SCAN.", "The strongest bonds set the cubic forces' share, which says little of a loosely held atom.", "The carriers' medians are weighted by the heat that each mode carries, and that of the free path needn't be the product of the other two. These medians follow whichever modes still carry the heat, so more scattering can raise them.", "The carriers' speed along a direction is only its part that way, and the figures that name no direction are of the mean.", "Branches are counted from the lowest at each wavevector.", "The phonons' mesh has 1,050 wavevectors, and a listed mode's share of the heat is that of all its equivalent wavevectors together. The modes nearest Γ also stand for the longer waves that the mesh misses, so their shares, and those of the lowest frequencies, depend on the mesh.", "Tunnelling between branches is in the conductivity, and is left out of the shares of the heat and of the medians.", "The grains' walls are taken to scatter every phonon. The values by axis within one grain have the bulk crystal's tunnelling.", "An element's sites are numbered in the order in which the structure lists them.", "Wavevectors q are in the reciprocal axes of the conventional cell.", "The vibrations are calculated without spin–orbit coupling, which can shift them with such heavy atoms.", "The remaining notes are on the crystal's structure and ground state.", "Without spin–orbit coupling, the gap in r²SCAN+rVV10 of a compound of Pb, Bi or Po can be far wider than the real one, as it is in PbTe and Bi₂Te₃.", "With spin–orbit coupling a gap in r²SCAN+rVV10 is usually too narrow, so it needn't be nearer the real one than the gap without."], "structure": {"cell": {"a": 13.905, "b": 4.18, "c": 9.781, "beta": 123.6}, "sites": [["Ba", "4i", 0.0989, 0, 0.3963], ["Bi", "4i", 0.3135, 0, 0.8668], ["O", "4i", 0.3138, 0, 0.6543], ["Se", "2a", 0, 0, 0], ["Se", "4i", 0.3611, 0, 0.2709]], "relaxed_in": "r²SCAN+rVV10", "starting_structure": "a measured one from the Crystallography Open Database"}, "values": {"conductivity_W_per_m_K": 1.7, "conductivity_by_axis_W_per_m_K": {"a": 1.1, "b": 2.5, "c": 1.1}, "principal_conductivities_W_per_m_K": [0.97, 1.4, 2.5], "isotopically_pure_conductivity_W_per_m_K": 1.7, "conductivity_in_100_nm_grains_W_per_m_K": 1.3, "conductivity_by_axis_within_one_100_nm_grain_W_per_m_K": {"a": 0.82, "b": 2.2, "c": 0.83}, "frequency_below_which_heat_is_carried_in_100_nm_grains_cm-1": {"50%": 51, "90%": 310}, "percent_of_heat_by_the_lowest_three_branches_in_100_nm_grains": 51, "lattice_thermal_diffusivity_mm2_per_s": 1.1, "isochoric_heat_capacity_MJ_per_m3_K": 1.47, "heat_carriers": {"median_free_path_nm": 11, "median_speed_km_per_s": 1.6, "median_lifetime_ps": 7.7, "percent_of_heat_capacity_that_carries_half_the_heat": 2.2}, "heat_carriers_along_the_best_direction": {"median_speed_km_per_s": 1.3, "median_lifetime_ps": 5.0, "percent_of_heat_capacity_that_carries_half_the_heat": 3.1}, "heat_carriers_along_the_worst_direction": {"median_speed_km_per_s": 1.0, "median_lifetime_ps": 12, "percent_of_heat_capacity_that_carries_half_the_heat": 0.58}, "frequency_below_which_heat_is_carried_cm-1": {"50%": 40, "90%": 301}, "percent_of_heat_by_frequency_cm-1": {"0 to 50": 59, "50 to 100": 20, "100 to 150": 7, "150 to 200": 1, "200 to 250": 0, "250 to 300": 3, "300 to 350": 5, "over 350": 5}, "percent_of_heat_by_branch": {"1": 23, "2": 18, "3": 19, "4": 3, "5": 3, "6": 2, "7 to 27": 32}, "modes_that_carry_the_most_heat": [{"branch": 3, "at": "q = (0, 1/15, 0)", "equivalent_wavevectors": 2, "frequency_cm-1": 19, "speed_km_per_s": 3.5, "lifetime_ps": 33, "percent_of_heat": 1.7}, {"branch": 3, "at": "q = (0, 0, 1/7)", "equivalent_wavevectors": 2, "frequency_cm-1": 20, "speed_km_per_s": 3.4, "lifetime_ps": 35, "percent_of_heat": 1.6}, {"branch": 2, "at": "q = (1/5, 1/15, 0)", "equivalent_wavevectors": 4, "frequency_cm-1": 15, "speed_km_per_s": 1.9, "lifetime_ps": 64, "percent_of_heat": 1.6}, {"branch": 1, "at": "q = (1/5, 1/15, −1/7)", "equivalent_wavevectors": 4, "frequency_cm-1": 13, "speed_km_per_s": 1.8, "lifetime_ps": 72, "percent_of_heat": 1.6}, {"branch": 3, "at": "q = (1/5, 0, 0)", "equivalent_wavevectors": 2, "frequency_cm-1": 21, "speed_km_per_s": 3.5, "lifetime_ps": 31, "percent_of_heat": 1.6}, {"branch": 1, "at": "q = (1/5, 0, 0)", "equivalent_wavevectors": 2, "frequency_cm-1": 10, "speed_km_per_s": 1.8, "lifetime_ps": 120, "percent_of_heat": 1.5}, {"branch": 3, "at": "q = (1/5, 0, −1/7)", "equivalent_wavevectors": 2, "frequency_cm-1": 16, "speed_km_per_s": 2.8, "lifetime_ps": 47, "percent_of_heat": 1.4}, {"branch": 3, "at": "q = (0, 1/15, 1/7)", "equivalent_wavevectors": 4, "frequency_cm-1": 26, "speed_km_per_s": 3.3, "lifetime_ps": 16, "percent_of_heat": 1.2}], "heat_capacity_weighted_anharmonic_linewidth_percent_of_frequency": 3.0, "cubic_forces_at_classical_thermal_displacements_percent_of_harmonic": 20, "four_phonon_percent_of_heat_carrying_phonons_scattering": 13, "tunnelling_percent_of_conductivity": 10}, "ground_state": {"method": "r²SCAN+rVV10", "program": "dft", "energy_above_hull_meV_per_atom": 0, "magnetic_order": "none"}, "notes_on_the_results": {"notes": ["The direction of the lowest principal value lies 25° from c.", "The conductivity would be 25% higher without four-phonon scattering, and 1% lower in the relaxation-time approximation.", "Our own correction for the longest sound waves, which phono3py's mesh samples poorly, gives 9% of the conductivity.", "Tunnelling isn't calculated again for the mean values without four-phonon scattering, with one isotope of each element and in grains, but is held at 0.17 W/(m K).", "By the fitted force constants, the lowest optical mode at Γ is 50 cm⁻¹, moving the atoms mostly along b, with 76% of its kinetic energy on Bi and 14% on Ba; and the lowest mode of the waves that double the cell, at q = (0, 0, 1/2), is 30 cm⁻¹, moving the atoms mostly along b, with 69% of its kinetic energy on Bi and 22% on Se (14% on Se2). Under 40 cm⁻¹ the fit can be off by tens of cm⁻¹, and can hide a weak instability.", "A separate calculation of its harmonic spectrum, by frozen waves, found no imaginary mode at its own wavevectors.", "The remaining notes are on the crystal's structure and ground state.", "The crystal's relaxation began in space group P2_1/c with 18 atoms in the primitive cell, and ended within 0.03 Å of the higher symmetry of space group C2/m."]}, "run_times": {"this_property": ["Drawing of randomly displaced supercells: 1 s on 4 vCPUs (AMD EPYC).", "r²SCAN+rVV10 single point, 134 runs: from 10 s (36 atoms, 6 k-points) to 48 s (45 atoms, 2×2×2 k-mesh) on 16 vCPUs, summing to 37 min.", "r²SCAN+rVV10 single point, 28 runs (27 atoms): from 14 s to 25 s (both of those: 2×2×2 k-mesh) on 4 vCPUs (AMD EPYC), summing to 8.0 min.", "r²SCAN DFPT permittivity and Born charges with their ground state (9 atoms, 81 k-points, further k-points of its own for the field's response): 65 s on 16 vCPUs (AMD EPYC).", "phono3py and FourPhonon, phonon Boltzmann transport with three-phonon scattering and randomly sampled four-phonon processes, after a fit of force constants to given forces (9 atoms, 1,050 three-phonon q-points): 4.8 min on 16 vCPUs (Intel Xeon).", "Together these used 12 vCPU-hours."]}}